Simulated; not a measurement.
{"formula": "GdFe4Al8", "space_group": "I4/mmm", "property": "optical response and colour of a metal", "method": {"name": "r²SCAN", "program": "dft", "known_error": "In our tests on 21 metals, its reflectance near 633 nm missed the measured one by 4 percentage points in the median, but by 19 to 28 in copper, TiN and AuAl₂, and in an earlier test by 38 in VN."}, "notes": ["The spectrum is that of independent particles, without local fields or spin–orbit coupling. The free electrons' damping isn't calculated, but taken as 0.1 eV. The transitions between bands are smeared by 0.1 eV, and their lifetimes, which would smooth peaks and dips, are left out.", "A reflectance is a flat surface's at normal incidence, and the colour is that of its mirror reflection in daylight. They and ε are means over polarisations. The film is free-standing and has that mean ε, and the sunlight is AM1.5G. The sphere is far smaller than the wavelength, and a value for a range is a mean over photon energy.", "These are the figures of the magnetic order that is given, and can change much with that order. The plasma energy and colour can be far off if the moments are false. r²SCAN misplaces the f levels of Gd, so the transitions from or to them are unreliable.", "The lowest plasmon is taken as the first energy at which ε₁ rises through zero with an ε₂ under 2, or under 5 if that zero is sharp. The strongest peak of energy loss can lie far higher. Over 8 eV ε₁ often grazes zero, so the plasmon can be many eV wide, and another zero could have counted. Its energy hasn't been tested against measurement.", "The remaining notes are on the crystal's structure and ground state.", "r²SCAN can give a metal moments that are too large, or that the real one lacks, and can choose the wrong order."], "structure": {"cell": {"a": 8.738, "c": 5.001}, "sites": [["Gd", "2a", 0, 0, 0], ["Fe", "8f", 0.25, 0.25, 0.25], ["Al", "8i", 0.3419, 0, 0], ["Al", "8j", 0.2779, 0.5, 0]], "relaxed_in": "r²SCAN", "starting_structure": "a calculated one from the Materials Project"}, "values": {"unscreened_plasma_energy_of_free_electrons_eV": 3.87, "least_unscreened_plasma_energy_over_polarisations_eV": 2.96, "polarisation_of_plasmon_and_onset": "across c", "lowest_plasmon_eV": 17.23, "interband_onset_eV": null, "reflectance_percent": {"450 nm": 48, "550 nm": 47, "633 nm": 52, "650 nm": 52}, "permittivity_at_633_nm": {"ε1": 0.65, "ε2": 18}, "interband_ε2": {"0.5 eV": 61, "0.75 eV": 35, "1 eV": 35, "1.25 eV": 30, "1.5 eV": 20, "2 eV": 17, "3 eV": 15, "5 eV": 12}, "colour_CIELAB": {"L*": 75, "a*": 3, "b*": 1, "C*": 3}, "sunlight_absorbed_by_an_opaque_piece_percent": 44, "daylight_through_a_10_nm_film_percent": 28, "width_of_hyperbolic_range_eV": 0.0, "absorption_of_a_small_sphere_in_water_um2_per_um3": {"400 to 700 nm": 15, "700 to 1350 nm": 5.5}, "mean_interband_ε2_from_800_to_2500_nm": 33}, "ground_state": {"method": "r²SCAN", "program": "dft", "energy_above_hull_meV_per_atom": 0, "magnetic_order": "ferrimagnetic"}, "notes_on_the_results": {"notes": ["The free electrons' plasma energy is 3.87 eV (4.3 across c and 3.0 along c). The plasmon is given for light polarised across c, where the crystal conducts best. That polarisation's ε₁ first rises through zero at 2.15 eV, but with an ε₂ of 15 that is too damped to count as a plasmon. The lowest zero that is sharp, or has little loss, is the plasmon at 17.23 eV.", "For light polarised across c, the ε₂ of the transitions between bands is already over 1 at 0.3 eV, the lowest energy that is looked at, so no onset is given. A clear window, in which it stays under 1 just above the plasmon, is looked for only where the plasmon lies under 5 eV.", "At 633 nm, by axis, ε is −1.4 + 17i across c and 4.8 + 20i along c.", "The absorption of a small sphere of it in water has no strong, clear peak between 0.5 and 5 eV, but rises to 42 μm² per μm³ by 5 eV. The sphere's plasmon needs ε₁ near −3.5 and a small ε₂.", "From 0.62 eV to 2.14 eV, ε₁ is negative for one polarisation and positive for another, and that is the widest of several such stretches. But to count as hyperbolic it has to be larger in size than ε₂ in both, and no such range is 0.05 eV wide. Within that stretch it comes nearest at 0.80 eV, where ε is −22 + 43i across c and 14 + 29i along c."]}, "run_times": {"this_property": ["r²SCAN single point with independent-particle optics (13 atoms, 500 k-points, 91 empty bands, spin-polarised): 12 min on 16 vCPUs (AMD EPYC)."]}}